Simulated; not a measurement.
{"formula": "Fe4OF6", "space_group": "C2/c", "property": "relaxed structure and formation energy", "method": {"name": "r²SCAN+U (U = 2.5 eV on Fe)", "program": "dft", "known_error": "On oxides and halides with a U in our tests, it missed measured formation enthalpies by 0.03 eV per atom and volumes by 1% on average. Its competing phases and elements may have used one too. Put on one zero, their energies agreed within 0.13 meV per atom in nine of ten, but about one magnetic run in fifty ended in another state."}, "notes": ["A learned potential took the relaxation's first steps, and DFT finished it. No distortion of lower symmetry was looked for, except any that an order of spins or orbitals brings, so the crystal may be unstable against one.", "The hull is built from a list of measured and predicted phases of these elements, in the same method. Most of those were relaxed by a learned potential and then loosely by DFT, which in a few left the potential's cell as it was.", "The energies of the metals with a U, and of O₂, F₂ and Cl₂, each have a shift that is fitted to measured formation enthalpies.", "In our tests on fluorides of Cr and Co, the method favoured the metal's higher valence by about 0.2 eV per metal atom, which bears on the energy above the hull.", "A label such as Fe1 counts that element's sites, in the structure's order.", "The formation energy is relative to Fe's fitted energy, O₂'s fitted energy and F₂'s fitted energy.", "In our tests on five chlorides and bromides, the gap in r²SCAN with a U was up to 1.5 eV too narrow. We have tested no fluoride, whose gap may be several eV too narrow.", "r²SCAN+U can choose the wrong magnetic order, or give one to a crystal that really has none."], "caution": "Some of these results are doubtful; see the notes after them.", "values": {"formation_energy_eV_per_atom": -2.302, "energy_above_hull_meV_per_atom": 36, "band_gap_eV": 2.39, "gap_is_direct": false, "least_direct_gap_eV": 2.41, "density_g_per_cm3": 4.62, "volume_Å3_per_atom": 11.54, "magnetic_order": "antiferromagnetic", "kind_of_order_is_decided_in_this_method": true, "net_moment_μB_per_formula_unit": 0.0, "dimensions_of_bonding": 3, "is_polar": false, "nearest_neighbours_Å": {"Fe–O": 1.94, "Fe–F": 1.99}, "neighbours": {"Fe1": "1 O at 1.94 Å and 5 F at 1.99 to 2.36 Å", "Fe2": "1 O at 2.07 Å and 6 F at 2.09 to 2.40 Å", "O": "4 Fe (2 at 1.94 and 2 at 2.07 Å)", "F1 and F3": "4 Fe at 2.09 to 2.40 Å", "F2": "4 Fe (2 at 2.13 and 2 at 2.36 Å)", "F4": "3 Fe (1 at 1.99 and 2 at 2.10 Å)"}, "shortest_distances_of_other_pairs_Å": {"Fe–Fe": 3.13}, "lowest_mixture_of_other_formulas": [{"formula": "FeF2", "space_group": "P4_2/mnm", "share_of_atoms": 0.818, "formation_energy_eV_per_atom": -2.537, "structure_is_from": "the Materials Project"}, {"formula": "Fe3O4", "space_group": "Imma", "share_of_atoms": 0.159, "formation_energy_eV_per_atom": -1.65, "structure_is_from": "the Materials Project"}, {"formula": "Fe", "share_of_atoms": 0.023}], "energy_above_that_mixture_meV_per_atom": 36}, "structure": {"cell": {"a": 9.873, "b": 10.068, "c": 5.113, "beta": 88.44}, "sites": [["Fe", "8f", 0.1138, 0.1407, 0.0307], ["Fe", "8f", 0.1283, 0.3819, 0.4437], ["O", "4e", 0, 0.255, 0.25], ["F", "4e", 0, 0.5441, 0.25], ["F", "4e", 0, 0.9651, 0.25], ["F", "8f", 0.2104, 0.2705, 0.7465], ["F", "8f", 0.2379, 0.4681, 0.1289]], "relaxed_in": "r²SCAN+U (U = 2.5 eV on Fe)", "before_relaxation": {"source": "a calculated one from the Materials Project", "space_group": "C2/c", "cell": {"a": 10.025, "b": 10.291, "c": 5.17, "beta": 90.51}, "sites": [["Fe", "8f", 0.1175, 0.1378, 0.0349], ["Fe", "8f", 0.1257, 0.3821, 0.442], ["O", "4e", 0, 0.2504, 0.25], ["F", "4e", 0, 0.5385, 0.25], ["F", "4e", 0, 0.964, 0.25], ["F", "8f", 0.2068, 0.2662, 0.7444], ["F", "8f", 0.238, 0.4727, 0.1256]]}}, "notes_on_the_results": {"notes": ["Through its 1 O and 5 F, Fe1 shares edges with 5 Fe, and corners with 7 Fe (Fe–O/F–Fe 116 to 131°). Through its 1 O and 6 F, Fe2 shares edges with 7 Fe, and corners with 5 Fe.", "No other structure of this formula was found to lie lower.", "The lowest calculated mixture of competing phases rests on the fitted energy of Fe, with which that metal's compounds are usually off by 0.1 eV for each of its atoms, and seldom by over 0.3. Alloys and other metal-rich compounds of Fe are left out in r²SCAN+U, and one of them might lower the mixture.", "Occupations of the d shells' natural orbitals, out of 1 for each spin, with U = 2.5 eV on Fe: Fe1, majority 1.00 × 4, 0.98 and minority 0.99, 0.12, 0.05, 0.04, 0.03; Fe2, majority 1.00 × 4, 0.99 and minority 0.99, 0.09, 0.06, 0.04, 0.03.", "The electrons with a U may settle in several states, and this is the lowest that a search found in this cell.", "The band gap is indirect, from a point near k = (0.38, 0.04, 0.39) to Γ. The least direct gap lies at Γ. Here k is in the reciprocal axes of the conventional cell."]}, "run_times": {"relaxation_and_ground_state": ["The learned potential PET-OMat, first guess at the structure, which DFT may not use (22 atoms): 12 s on 4 vCPUs (AMD EPYC).", "r²SCAN+U single point, 17 runs (22 atoms): from 13 s (40 k-points, light settings) to 44 s (40 k-points, spin-polarised) on 4 vCPUs (AMD EPYC), summing to 9.2 min.", "r²SCAN+U single point, 50 runs (spin-polarised): from 10 s (22 atoms, 48 k-points, light settings) to 52 s (44 atoms, 72 k-points) on 16 vCPUs, summing to 16 min.", "r²SCAN+U search for the lowest filling of the orbitals, 2 runs (22 atoms, 8 k-points, spin-polarised, light settings): 26 s to 5.0 min each on 4 vCPUs (AMD EPYC).", "r²SCAN+U relaxation, 4 runs (spin-polarised): from 20 s (22 atoms, 40 k-points, 7 steps) to 43 s (44 atoms, 20 k-points, 6 steps) on 16 vCPUs (AMD EPYC), summing to 2.3 min.", "r²SCAN+U single point with band energies, 2 runs (22 atoms, 144 k-points, spin-polarised): 54 s (bands at 42 k-points) and 67 s (bands at 92 k-points) on 16 vCPUs (AMD EPYC).", "Together these used 6.3 vCPU-hours."]}}